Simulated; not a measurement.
{"formula": "WFe4Al", "space_group": "F-43m", "property": "Bader charges", "method": {"name": "r²SCAN, with Bader's analysis of the density", "program": "our DFT code", "known_error": "In our tests on over 100 crystals, our DFT code's and VASP's mean charges of an element differed by 0.01 e in the median, and by about 0.3 e at most, in perchlorates, where our DFT code's match a calculation with all the electrons."}, "notes": ["A Bader charge is not an oxidation state: in a salt it's usually smaller, and in an alloy it also counts how the atoms share the space.", "Our own script averages the atoms' charges, and gives any maximum of the density on a bond between two like atoms of a non-metal or metalloid to those atoms.", "Electrons between the atoms, as in an electride, count as an atom's unless the density has a maximum there.", "The values leave out spin–orbit coupling.", "The remaining notes are on the crystal's structure and ground state.", "r²SCAN puts the magnetic metals Cr, Fe and Co too low in energy beside many of their compounds, so one that has been made can seem unstable, most of all where that element is among its competing phases.", "r²SCAN can give a metal moments that are too large, or that the real one lacks, and can choose the wrong order."], "structure": {"cell": {"a": 6.718}, "sites": [["W", "4a", 0, 0, 0], ["Fe", "16e", 0.6249, 0.6249, 0.6249], ["Al", "4c", 0.25, 0.25, 0.25]], "relaxed_in": "r²SCAN", "starting_structure": "a calculated one from the Alexandria database"}, "values": {"mean_charges_e": {"W": -0.12, "Fe": -0.3, "Al": 1.33}, "mean_basin_volumes_Å3": {"W": 18.5, "Fe": 12.2, "Al": 8.6}}, "ground_state": {"method": "r²SCAN", "program": "our DFT code", "energy_above_hull_meV_per_atom": 171, "magnetic_order": "ferrimagnetic"}, "run_times": {"this_property": ["Our DFT code, r²SCAN single point with Bader charges (6 atoms, 11×11×11 k-mesh, spin-polarised): 89 s on 4 vCPUs (Intel Xeon)."]}}